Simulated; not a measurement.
{"formula": "Ca2PbGeCl8", "space_group": "P2/m", "property": "Bader charges", "method": {"name": "r²SCAN+rVV10, with Bader's analysis of the density", "program": "our DFT code", "known_error": "In our tests on over 100 crystals, our DFT code's and VASP's mean charges of an element differed by 0.01 e in the median, and by about 0.3 e at most, in perchlorates, where our DFT code's match a calculation with all the electrons."}, "notes": ["Sites are numbered by element in the order of the structure's list, and are given only where an element's atoms differ by 0.05 e or more.", "A Bader charge is not an oxidation state: in a salt it's usually smaller, and in an alloy it also counts how the atoms share the space.", "Our own script averages the atoms' charges, and gives any maximum of the density on a bond between two like atoms of a non-metal or metalloid to those atoms.", "The values leave out spin–orbit coupling.", "The remaining notes are on the crystal's structure and ground state.", "Without spin–orbit coupling, the gap in r²SCAN+rVV10 of a halide of Tl or Pb is typically about 10% too narrow.", "With spin–orbit coupling a gap in r²SCAN+rVV10 is usually too narrow, so it needn't be nearer the real one than the gap without."], "structure": {"cell": {"a": 6.202, "b": 8.291, "c": 6.491, "beta": 90.1}, "sites": [["Ca", "2i", 0, 0.2566, 0], ["Pb", "1g", 0.5, 0, 0.5], ["Ge", "1h", 0.5, 0.5, 0.5], ["Cl", "2m", 0.236, 0, 0.1386], ["Cl", "2n", 0.2462, 0.5, 0.1617], ["Cl", "4o", 0.2524, 0.2675, 0.6558]], "relaxed_in": "r²SCAN+rVV10", "starting_structure": "a calculated one from the Alexandria database"}, "values": {"mean_charges_e": {"Ca": 1.61, "Pb": 1.36, "Ge": 1.23, "Cl": -0.73}, "charges_of_unlike_sites_e": {"Cl1": -0.76, "Cl2": -0.74, "Cl3": -0.7}, "mean_basin_volumes_Å3": {"Ca": 13.3, "Pb": 24.0, "Ge": 16.5, "Cl": 33.0}}, "ground_state": {"method": "r²SCAN+rVV10", "program": "our DFT code", "energy_above_hull_meV_per_atom": 56, "magnetic_order": "none"}, "run_times": {"this_property": ["Our DFT code, r²SCAN+rVV10 single point with Bader charges (12 atoms, 108 k-points): 12 s on 16 vCPUs (Intel Xeon)."]}}